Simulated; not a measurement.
{"material": "Fm-3m ThGe(100) on P6₃/mmc C(0001)", "family": "joints between two conductors", "design": {"substrate": "C P6_3/mmc", "film": "ThGe", "fit": 1}, "method": "One abrupt interface between two stoichiometric slabs in vacuum, at 0 K, with the film strained to the substrate. Indices are on the axes of each space group's standard setting. Each crystal was relaxed beforehand in r²SCAN+rVV10 in VASP. The learned potential PET-MAD ranked its faces and endings, and with D3 chose the arrangement, and but for magnetic metals and some other magnets set the film's thinning and inner displacements and each slab's far face, which DFT holds as they are. r²SCAN+rVV10 in our DFT code (PAW, 480 eV, dipole correction) relaxed up to 6 Å on each side of the interface, and the same atoms of each slab alone, for up to three pairs of endings. The values are those of the pair with the highest work of separation less the cost of its two cuts, which is the potential's less what the bare slabs gain in DFT.", "check_against_measurements": {"summary": "The works were compared with published values for 30 pairs. The 6 pairs of solid elements, whose values rest on estimated surface energies, were 0.27 J/m² off (root mean square), but the 24 of a metal on a carbide, nitride or boride, mostly measured as liquid drops and then raised by 28% (the median by which the solid metals' calculated surface energies exceed their liquids' measured surface tensions), were 1.3 J/m² too high on average, and their differences hardly beat predicting none (1.15 against 1.26 J/m²). The work functions of 41 faces, nearly all of elements, were 0.31 eV off, and 0.11 eV too low on average. Works between other compounds, and the distance, are unchecked. About a fifth of the library was added after this comparison: most of its magnets, ordered alloys and semimetals, every crystal of over 24 atoms, and those with Pr, Nd or a noble gas.", "properties": {"work of separation": {"bar": "missed, with an error in a change of 1.18 J/m², against a bar of 0.45 and 1.44 for predicting no change", "least_change_taken_as_resolved": "1.45 J/m²"}, "contact potential": {"bar": "missed, with an error in a change of 0.41 eV, against a bar of 0.30 and 0.82 for predicting no change", "least_change_taken_as_resolved": "0.45 eV"}}}, "warnings": ["Nothing tests how far the two crystals would react in time, or whether this interface could be grown. Other faces, endings or oxygen contents can give very different values."], "caution": "Some of these results are doubtful; see the notes after them.", "substrate": {"formula": "C", "space_group": "P6_3/mmc", "lattice_lengths_A": [2.456, 2.456, 6.64], "face": "(0001)", "cells_in_the_ending": 1, "outer_planes_before_relaxing": "C₂, C₂ at 3.3 Å", "bare_work_function_eV": 4.3}, "film": {"formula": "ThGe", "space_group": "Fm-3m", "lattice_lengths_A": [6.074, 6.074, 6.074], "face": "(100)", "cells_in_the_ending": 1, "outer_planes_before_relaxing": "ThGe, ThGe at 3.0 Å", "on_the_relaxed_bare_face": "each element's outermost atom lies at a depth of 0.0 Å for Ge and 0.1 Å for Th", "note": "The lattice lengths are the unstrained crystal's, and the bare levels the strained film's.", "bare_work_function_eV": 3.85}, "fit": "4 cells of ThGe(100) on 14 of C(0001), with [011] along [1-100], in 73.1 Å² and 144 atoms; the film is strained by +0.1% and −1.0% in the plane and +0.3% along its normal", "values": {"work_of_separation_J_per_m2": 0.42, "shortest_distance_across_A": 3.65, "contact_potential_eV": -0.46}, "standard_errors": {"contact_potential_eV": 0.19}, "definitions": {"work_of_separation_J_per_m2": "The energy to part the interface into two relaxed slabs, with the film still strained.", "shortest_distance_across_A": "The shortest distance between an atom of the substrate and one of the film.", "contact_potential_eV": "The film's work function less the substrate's, on the bare faces that join.", "standard_errors": "Rough allowances for tied endings, a field in a slab, charge in r²SCAN's bands or a semimetal's gap on the k-mesh. They aren't statistical, and leave out the method's own error."}, "search": ["the learned potential PET-MAD, with D3's dispersion, relaxed 32 placings, and has a work of separation of 0.28 J/m² for this one", "C ends, before relaxing and in one cell of its face, in C₂, C₂ at 3.3 Å", "ThGe ends, before relaxing and in one cell of its face, in ThGe, ThGe at 3.0 Å"], "other_endings": [], "bonding": "shortest distance across 3.65 Å (Ge–C, the film's atom first); contacts within 1.17 times their covalent radii and 0.7 Å of both atoms' shortest: none", "structure": {"cell_A": [[0.0, 4.254, 0.0], [-17.192, 0.0, 0.0], [0.0, 0.0, 38.4]], "symbols": "C C C C C C C C C C C C C C C C C C C C C C C C C C C C C C C C C C C C C C C C C C C C C C C C C C C C C C C C C C C C C C C C C C C C C C C C C C C C C C C C C C C C C C C C C C C C C C C C C C C C C C C C C C C C C C C C Th Ge Th Ge Th Ge Th Ge Th Ge Th Ge Th Ge Th Ge Th Ge Th Ge Th Ge Th Ge Th Ge Th Ge Th Ge Th Ge", "substrate_atoms": 112, "positions_from_the_learned_potential_A": [[-14.76, 4.25, 7.32], [-14.76, 1.41, 7.32], [-14.74, 4.25, 10.83], [-13.51, 0.71, 10.83], [-14.71, 4.23, 14.31], [-14.7, 1.4, 14.31], [-14.7, 4.21, 17.72], [-13.47, 0.66, 17.69], [-15.98, 2.12, 7.32], [-15.98, 3.54, 7.32], [-15.97, 2.12, 10.83], [-14.74, 2.83, 10.83], [-15.93, 2.1, 14.31], [-15.94, 3.52, 14.32], [-15.93, 2.08, 17.73], [-14.7, 2.79, 17.71], [-12.3, 4.25, 7.32], [-12.3, 1.41, 7.32], [-12.29, 4.25, 10.83], [-11.06, 0.71, 10.83], [-12.25, 4.23, 14.31], [-12.25, 1.39, 14.31], [-12.24, 4.21, 17.67], [-11.01, 0.67, 17.68], [-13.53, 2.12, 7.32], [-13.53, 3.54, 7.32], [-13.51, 2.12, 10.83], [-12.29, 2.83, 10.83], [-13.48, 2.1, 14.31], [-13.48, 3.52, 14.3], [-13.47, 2.08, 17.69], [-12.24, 2.79, 17.67], [-9.84, 4.25, 7.32], [-9.84, 1.41, 7.32], [-9.83, 4.25, 10.83], [-8.6, 0.71, 10.83], [-9.8, 4.23, 14.3], [-9.79, 1.4, 14.3], [-9.79, 4.21, 17.66], [-8.56, 0.67, 17.68], [-11.07, 2.12, 7.32], [-11.07, 3.54, 7.32], [-11.06, 2.12, 10.83], [-9.83, 2.83, 10.83], [-11.02, 2.1, 14.3], [-11.03, 3.52, 14.3], [-11.01, 2.08, 17.67], [-9.79, 2.79, 17.66], [-7.39, 4.25, 7.32], [-7.39, 1.41, 7.32], [-7.37, 4.25, 10.83], [-6.15, 0.71, 10.83], [-7.34, 4.24, 14.3], [-7.34, 1.4, 14.3], [-7.33, 4.21, 17.67], [-6.1, 0.67, 17.67], [-8.62, 2.12, 7.32], [-8.62, 3.54, 7.32], [-8.6, 2.12, 10.83], [-7.37, 2.83, 10.83], [-8.57, 2.11, 14.3], [-8.57, 3.53, 14.3], [-8.56, 2.09, 17.67], [-7.32, 2.8, 17.68], [-4.93, 4.25, 7.32], [-4.93, 1.41, 7.32], [-4.92, 4.25, 10.83], [-3.69, 0.71, 10.83], [-4.88, 4.23, 14.31], [-4.88, 1.4, 14.31], [-4.87, 4.21, 17.68], [-3.64, 0.67, 17.69], [-6.16, 2.12, 7.32], [-6.16, 3.54, 7.32], [-6.15, 2.12, 10.83], [-4.92, 2.83, 10.83], [-6.11, 2.11, 14.31], [-6.11, 3.53, 14.3], [-6.1, 2.08, 17.67], [-4.88, 2.79, 17.67], [-2.48, 4.25, 7.32], [-2.48, 1.41, 7.32], [-2.46, 4.25, 10.83], [-1.23, 0.71, 10.83], [-2.43, 4.23, 14.32], [-2.43, 1.4, 14.32], [-2.42, 4.21, 17.72], [-1.19, 0.66, 17.73], [-3.7, 2.12, 7.32], [-3.7, 3.54, 7.32], [-3.69, 2.12, 10.83], [-2.46, 2.83, 10.83], [-3.65, 2.11, 14.32], [-3.65, 3.53, 14.31], [-3.65, 2.08, 17.69], [-2.42, 2.79, 17.71], [-0.02, 4.25, 7.32], [-0.02, 1.41, 7.32], [-0.01, 4.25, 10.83], [-15.97, 0.71, 10.83], [-17.16, 4.23, 14.32], [-17.16, 1.4, 14.32], [-17.15, 4.21, 17.73], [-15.93, 0.67, 17.74], [-1.25, 2.12, 7.32], [-1.25, 3.54, 7.32], [-1.23, 2.12, 10.83], [-0.01, 2.83, 10.83], [-1.2, 2.1, 14.32], [-1.2, 3.52, 14.32], [-1.19, 2.08, 17.73], [-17.15, 2.79, 17.73], [-15.0, 1.38, 30.91], [-17.15, 3.51, 31.08], [-17.15, 3.52, 27.95], [-15.0, 1.39, 27.97], [-15.0, 1.39, 24.97], [-17.15, 3.52, 24.94], [-17.15, 3.52, 21.98], [-15.0, 1.39, 21.84], [-10.7, 1.38, 30.91], [-12.85, 3.51, 31.08], [-12.85, 3.52, 27.95], [-10.71, 1.39, 27.97], [-10.7, 1.39, 24.97], [-12.85, 3.52, 24.95], [-12.85, 3.52, 22.02], [-10.69, 1.39, 21.85], [-6.4, 1.38, 30.91], [-8.55, 3.51, 31.08], [-8.55, 3.52, 27.95], [-6.41, 1.39, 27.97], [-6.41, 1.39, 24.97], [-8.56, 3.52, 24.96], [-8.56, 3.52, 22.04], [-6.41, 1.39, 21.85], [-2.1, 1.38, 30.91], [-4.25, 3.51, 31.08], [-4.26, 3.52, 27.95], [-2.11, 1.39, 27.97], [-2.11, 1.39, 24.97], [-4.26, 3.52, 24.95], [-4.26, 3.52, 22.01], [-2.11, 1.39, 21.84]], "relaxed_positions_A": [[-14.76, 4.25, 7.32], [-14.76, 1.41, 7.32], [-14.74, 4.25, 10.83], [-13.51, 0.71, 10.83], [-14.71, 4.31, 14.17], [-14.71, 1.47, 14.18], [-14.68, 4.21, 17.54], [-13.46, 0.67, 17.56], [-15.98, 2.12, 7.32], [-15.98, 3.54, 7.32], [-15.97, 2.12, 10.83], [-14.74, 2.83, 10.83], [-15.93, 2.18, 14.17], [-15.94, 3.6, 14.17], [-15.91, 2.08, 17.54], [-14.68, 2.8, 17.54], [-12.3, 4.25, 7.32], [-12.3, 1.41, 7.32], [-12.29, 4.25, 10.83], [-11.06, 0.71, 10.83], [-12.26, 4.31, 14.18], [-12.25, 1.48, 14.18], [-12.23, 4.21, 17.56], [-11.0, 0.67, 17.55], [-13.53, 2.12, 7.32], [-13.53, 3.54, 7.32], [-13.51, 2.12, 10.83], [-12.29, 2.83, 10.83], [-13.48, 2.18, 14.18], [-13.48, 3.6, 14.18], [-13.46, 2.08, 17.55], [-12.23, 2.79, 17.56], [-9.84, 4.25, 7.32], [-9.84, 1.41, 7.32], [-9.83, 4.25, 10.83], [-8.6, 0.71, 10.83], [-9.8, 4.32, 14.19], [-9.8, 1.48, 14.19], [-9.77, 4.21, 17.56], [-8.54, 0.66, 17.56], [-11.07, 2.12, 7.32], [-11.07, 3.54, 7.32], [-11.06, 2.12, 10.83], [-9.83, 2.83, 10.83], [-11.03, 2.19, 14.18], [-11.03, 3.61, 14.18], [-11.0, 2.08, 17.55], [-9.77, 2.79, 17.56], [-7.39, 4.25, 7.32], [-7.39, 1.41, 7.32], [-7.37, 4.25, 10.83], [-6.15, 0.71, 10.83], [-7.34, 4.31, 14.19], [-7.34, 1.48, 14.19], [-7.31, 4.21, 17.56], [-6.08, 0.67, 17.55], [-8.62, 2.12, 7.32], [-8.62, 3.54, 7.32], [-8.6, 2.12, 10.83], [-7.37, 2.83, 10.83], [-8.57, 2.19, 14.19], [-8.57, 3.61, 14.19], [-8.54, 2.08, 17.56], [-7.31, 2.79, 17.55], [-4.93, 4.25, 7.32], [-4.93, 1.41, 7.32], [-4.92, 4.25, 10.83], [-3.69, 0.71, 10.83], [-4.89, 4.31, 14.18], [-4.88, 1.48, 14.18], [-4.86, 4.21, 17.56], [-3.63, 0.67, 17.55], [-6.16, 2.12, 7.32], [-6.16, 3.54, 7.32], [-6.15, 2.12, 10.83], [-4.92, 2.83, 10.83], [-6.11, 2.19, 14.18], [-6.12, 3.6, 14.18], [-6.08, 2.08, 17.55], [-4.86, 2.79, 17.56], [-2.48, 4.25, 7.32], [-2.48, 1.41, 7.32], [-2.46, 4.25, 10.83], [-1.23, 0.71, 10.83], [-2.43, 4.31, 14.17], [-2.43, 1.47, 14.18], [-2.4, 4.21, 17.54], [-1.18, 0.67, 17.54], [-3.7, 2.12, 7.32], [-3.7, 3.54, 7.32], [-3.69, 2.12, 10.83], [-2.46, 2.83, 10.83], [-3.66, 2.18, 14.18], [-3.66, 3.6, 14.18], [-3.63, 2.08, 17.55], [-2.4, 2.79, 17.54], [-0.02, 4.25, 7.32], [-0.02, 1.41, 7.32], [-0.01, 4.25, 10.83], [-15.97, 0.71, 10.83], [-17.17, 4.31, 14.17], [-17.16, 1.48, 14.17], [-17.14, 4.21, 17.55], [-15.91, 0.67, 17.54], [-1.25, 2.12, 7.32], [-1.25, 3.54, 7.32], [-1.23, 2.12, 10.83], [-0.01, 2.83, 10.83], [-1.2, 2.19, 14.17], [-1.2, 3.6, 14.17], [-1.17, 2.08, 17.54], [-17.14, 2.79, 17.56], [-15.01, 1.39, 30.14], [-17.15, 3.51, 30.31], [-17.16, 3.52, 27.19], [-15.01, 1.39, 27.21], [-15.01, 1.39, 24.17], [-17.16, 3.52, 24.18], [-17.16, 3.52, 21.22], [-15.02, 1.39, 21.15], [-10.71, 1.39, 30.14], [-12.86, 3.51, 30.31], [-12.86, 3.52, 27.19], [-10.71, 1.39, 27.21], [-10.71, 1.39, 24.16], [-12.86, 3.52, 24.17], [-12.87, 3.52, 21.2], [-10.72, 1.39, 21.13], [-6.41, 1.39, 30.14], [-8.56, 3.51, 30.31], [-8.56, 3.52, 27.19], [-6.42, 1.39, 27.21], [-6.42, 1.39, 24.16], [-8.56, 3.52, 24.16], [-8.56, 3.52, 21.19], [-6.41, 1.39, 21.13], [-2.11, 1.39, 30.14], [-4.26, 3.51, 30.31], [-4.26, 3.52, 27.19], [-2.12, 1.39, 27.21], [-2.12, 1.39, 24.17], [-4.27, 3.52, 24.17], [-4.26, 3.52, 21.2], [-2.11, 1.39, 21.15]], "largest_force_eV_per_A": 0.168}, "notes_on_the_results": {"warnings": ["C has few states at its Fermi level, which its faces, strain or doping can therefore move, and it's calculated without spin–orbit coupling. On this k-mesh its slab shows a gap of 0.38 eV, within which that level is unsure, and the standard errors allow half of it."]}, "run_times": ["structure search with the learned potential PET-MAD and D3 (144 atoms): 574 s on 16 vCPUs (AMD EPYC).", "r²SCAN+rVV10 relaxation of a slab in our DFT code, 4 runs (32 to 144 atoms): 77 to 1,027 s each on 16 vCPUs (Intel Xeon).", "r²SCAN+rVV10 single point of a slab in our DFT code (144 atoms): 218 s on 60 vCPUs (Intel Xeon).", "r²SCAN+rVV10 single point of a slab in our DFT code, 2 runs (32 to 112 atoms): 150 to 175 s each on 16 vCPUs (Intel Xeon)."]}